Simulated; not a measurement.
{"formula": "C15H10F2O", "space_group": "P-1", "property": "band gap under pressure", "method": {"name": "r²SCAN+rVV10, from cells of slightly less and more volume with the shape and atoms relaxed, at 0 K", "program": "dft", "known_error": "In our tests of r²SCAN on nine mostly stiff crystals without moments, the gap's dE/d ln V was on average 1.0 eV from the measured one and its dE/dP 7 meV per GPa, though a soft crystal's error per GPa can be many times that."}, "notes": ["Its molecules, chains or layers are only weakly bound to one another, so the modulus, and any slope per GPa, is rough.", "The remaining notes are on the crystal's structure and ground state.", "In a crystal of molecules, the gap in r²SCAN+rVV10 was typically 35 to 45% narrower than by G₀W₀ in our tests."], "caution": "Some of these results are doubtful; see the notes after them.", "structure": {"cell": {"a": 5.989, "b": 7.012, "c": 13.17, "alpha": 95.93, "beta": 93.88, "gamma": 99.87}, "sites": [["C", "2i", 0.0132, 0.3168, 0.3014], ["C", "2i", 0.0401, 0.7341, 0.6017], ["C", "2i", 0.0532, 0.1871, 0.8981], ["C", "2i", 0.0736, 0.2135, 0.7959], ["C", "2i", 0.1232, 0.2575, 0.5765], ["C", "2i", 0.1407, 0.3065, 0.4809], ["C", "2i", 0.1551, 0.7231, 0.7786], ["C", "2i", 0.2452, 0.2218, 0.9673], ["C", "2i", 0.2629, 0.8223, 0.588], ["C", "2i", 0.2872, 0.2757, 0.7618], ["C", "2i", 0.3205, 0.307, 0.6531], ["C", "2i", 0.3758, 0.8113, 0.7683], ["C", "2i", 0.4218, 0.8593, 0.6714], ["C", "2i", 0.459, 0.2838, 0.9343], ["C", "2i", 0.4793, 0.3113, 0.8324], ["H", "2i", 0.0362, 0.8178, 0.4015], ["H", "2i", 0.0784, 0.8129, 0.2564], ["H", "2i", 0.1133, 0.8587, 0.0757], ["H", "2i", 0.1835, 0.3891, 0.2906], ["H", "2i", 0.2265, 0.2047, 0.0473], ["H", "2i", 0.3033, 0.3849, 0.4628], ["H", "2i", 0.3135, 0.8604, 0.5143], ["H", "2i", 0.3558, 0.6392, 0.1943], ["H", "2i", 0.3915, 0.6857, 0.0115], ["H", "2i", 0.5042, 0.8448, 0.8324], ["O", "2i", 0.4883, 0.6277, 0.3707], ["F", "2i", 0.1025, 0.6746, 0.8717], ["F", "2i", 0.3661, 0.0496, 0.3408]], "relaxed_in": "r²SCAN+rVV10", "starting_structure": "a measured one from the Crystallography Open Database"}, "values": {"gap_slope_with_pressure_meV_per_GPa": -169, "gap_slope_with_log_volume_eV": 2.0, "least_direct_gap_slope_with_log_volume_eV": 1.86, "hydrostatic_bulk_modulus_GPa": 11.8}, "ground_state": {"method": "r²SCAN+rVV10", "program": "dft", "energy_above_hull_meV_per_atom": 247, "band_gap_eV": 2.13, "magnetic_order": "none"}, "notes_on_the_results": {"notes": ["With 2% less and more volume (steps of 0.02 in ln V), and the shape and atoms relaxed, the pressure changes by +0.26 and −0.22 GPa, which is a bulk modulus of 11.8 GPa. Each 1% of volume changes a by 0.24%, b by 0.54% and c by 0.24%, and the angles too.", "The r²SCAN+rVV10 gap changes by −41 meV when squeezed and by +39 meV when stretched, so dE/d ln V is 2.00 eV and dE/dP is −168.7 meV per GPa.", "The least direct gap changes by −38 meV when squeezed and by +36 meV when stretched, so its dE/d ln V is 1.86 eV and its dE/dP is −157.5 meV per GPa.", "Its elastic constants didn't settle whether the structure is mechanically stable, and these results are for it with its symmetry kept.", "The remaining notes are on the crystal's structure and ground state.", "Its volume ends 11% smaller and its cell's b ends 7% shorter than in the measured structure from which it began. The calculation leaves out thermal and zero-point expansion."]}, "run_times": {"this_property": ["r²SCAN+rVV10 relaxation in a fixed cell, 11 runs (56 atoms, 80 k-points): from 24 s (1 step) to 2.8 min (11 steps) on 16 vCPUs (Intel Xeon), summing to 18 min.", "r²SCAN+rVV10 single point with band energies, 3 runs (56 atoms, 24 k-points): from 14 s to 27 s (both of those: bands at 37 k-points) on 16 vCPUs (Intel Xeon), summing to 63 s.", "Together these used 5.0 vCPU-hours."]}}